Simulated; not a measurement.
{"formula": "LiEu2H4", "space_group": "I4/mmm", "property": "plasma frequency and Fermi velocity", "method": {"name": "r²SCAN", "program": "The DFT code and BoltzTraP2 26.3.1", "known_error": "In our tests on 28 metals, its plasma frequencies missed the measured ones by 13% in the median and were mostly too high, most of all in the magnets Fe and FeSn, at 1.7 and 2.6 times the measured."}, "notes": ["BoltzTraP2 interpolated the bands from 1470 irreducible k-points. The sums over the Fermi surface are at 300 K, without spin–orbit coupling. The plasma frequency is Drude's, unscreened. All electrons are taken to have one mean free path λ, which isn't calculated. Correlations that make electrons heavier are left out.", "These are the figures of the magnetic order that is given, and can change much with that order.", "The remaining notes are on the crystal's structure and ground state.", "r²SCAN puts Eu's filled 4f levels too high, which narrows the gap of a compound of divalent Eu or closes it, and its volume can be 5% too small.", "r²SCAN can choose the wrong magnetic order in a metal."], "structure": {"cell": {"a": 3.735, "c": 12.598}, "sites": [["Li", "2a", 0, 0, 0], ["Eu", "4e", 0, 0, 0.3553], ["H", "4c", 0, 0.5, 0], ["H", "4e", 0, 0, 0.1623]], "relaxed_in": "r²SCAN", "starting_structure": "a calculated one from the Alexandria database"}, "values": {"plasma_frequency_eV": 1.76, "rms_fermi_velocity_1e5_m_per_s": 1.63, "resistivity_times_mean_free_path_1e-16_ohm_m2": 31.5, "lowest_plasma_frequency_eV": 1.73, "highest_plasma_frequency_eV": 1.8, "resistivity_times_mean_free_path_along_best_axis_1e-16_ohm_m2": 30.5, "resistivity_times_mean_free_path_along_worst_axis_1e-16_ohm_m2": 33.7, "spin_polarisation_of_current_percent": 100}, "ground_state": {"method": "r²SCAN", "program": "dft", "energy_above_hull_meV_per_atom": 24, "magnetic_order": "ferromagnetic"}, "notes_on_the_results": {"notes": ["The plasma frequency is 1.73 eV in the ab plane and 1.80 along c, with a root mean square of 1.76.", "The resistivity times λ is 30.5 × 10⁻¹⁶ Ω m² in the ab plane and 33.7 along c, with a harmonic mean of 31.5.", "The mean plasma frequency is 1.76 eV for the majority spin and 0.00 eV for the minority spin, which add in squares. In these sums the two spins have 0.55 and 0.00 states per eV and atom. With one relaxation time, the current's spin polarisation is 100%, in favour of the majority spin."]}, "run_times": {"this_property": ["r²SCAN single point with band energies, 8 runs (7 atoms, 1,125 k-points, spin-polarised): from 8 s (bands at 87 k-points) to 20 s (bands at 735 k-points) on 16 vCPUs (Intel Xeon), summing to 1.8 min.", "BoltzTraP2, band interpolation and Boltzmann transport, 4 runs (7 atoms, 4 bands): from 5 s (87 irreducible k-points) to 20 s (1,470 irreducible k-points) on 4 vCPUs (AMD EPYC), summing to 36 s.", "Together these used 31 vCPU-minutes."]}}